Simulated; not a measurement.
{"formula": "Hf2NbMn", "space_group": "P4/mmm", "property": "optical response and colour of a metal", "method": {"name": "r²SCAN", "program": "dft", "known_error": "In our tests on 21 metals, its reflectance near 633 nm missed the measured one by 4 percentage points in the median, but by 19 to 28 in copper, TiN and AuAl₂, and in an earlier test by 38 in VN."}, "notes": ["The spectrum is that of independent particles, without local fields or spin–orbit coupling. The free electrons' damping isn't calculated, but taken as 0.1 eV. The transitions between bands are smeared by 0.1 eV, and their lifetimes, which would smooth peaks and dips, are left out.", "A reflectance is a flat surface's at normal incidence, and the colour is that of its mirror reflection in daylight. They and ε are means over polarisations. The film is free-standing and has that mean ε, and the sunlight is AM1.5G. The sphere is far smaller than the wavelength, and a value for a range is a mean over photon energy.", "These are the figures of the magnetic order that is given, and can change much with that order. The plasma energy and colour can be far off if the moments are false.", "The lowest plasmon is taken as the first energy at which ε₁ rises through zero with an ε₂ under 2, or under 5 if that zero is sharp. The strongest peak of energy loss can lie far higher. Over 8 eV ε₁ often grazes zero, so the plasmon can be many eV wide, and another zero could have counted. Its energy hasn't been tested against measurement.", "The remaining notes are on the crystal's structure and ground state.", "A non-collinear magnetic order, of which none was calculated, may be lower.", "r²SCAN can give a metal moments that are too large, or that the real one lacks, and can choose the wrong order."], "values": {"unscreened_plasma_energy_of_free_electrons_eV": 4.38, "least_unscreened_plasma_energy_over_polarisations_eV": 2.53, "polarisation_of_plasmon_and_onset": "across c", "lowest_plasmon_eV": 18.78, "interband_onset_eV": null, "reflectance_percent": {"450 nm": 45, "550 nm": 50, "633 nm": 60, "650 nm": 61}, "permittivity_at_633_nm": {"ε1": -6.4, "ε2": 15}, "interband_ε2": {"0.5 eV": 94, "0.75 eV": 66, "1 eV": 46, "1.25 eV": 31, "1.5 eV": 24, "2 eV": 14, "3 eV": 13, "5 eV": 11}, "plasmonic_quality_−ε1/ε2_at_633_nm": 0.44, "colour_CIELAB": {"L*": 77, "a*": 5, "b*": 7, "C*": 8}, "sunlight_absorbed_by_an_opaque_piece_percent": 37, "daylight_through_a_10_nm_film_percent": 32, "width_of_hyperbolic_range_eV": 0.0, "absorption_of_a_small_sphere_in_water_um2_per_um3": {"400 to 700 nm": 19, "700 to 1350 nm": 4.5}, "mean_interband_ε2_from_800_to_2500_nm": 49}, "structure": {"cell": {"a": 3.429, "c": 6.504}, "sites": [["Hf", "2g", 0, 0, 0.252], ["Nb", "1c", 0.5, 0.5, 0], ["Mn", "1d", 0.5, 0.5, 0.5]], "relaxed_in": "r²SCAN", "starting_structure": "a calculated one from the Alexandria database"}, "ground_state": {"method": "r²SCAN", "program": "dft", "energy_above_hull_meV_per_atom": 108, "magnetic_order": "antiferromagnetic"}, "notes_on_the_results": {"notes": ["The free electrons' plasma energy is 4.38 eV (5.1 across c and 2.5 along c). The plasmon is given for light polarised across c, where the crystal conducts best. That polarisation's ε₁ first rises through zero at 2.62 eV, but with an ε₂ of 13 that is too damped to count as a plasmon. The lowest zero that is sharp, or has little loss, is the plasmon at 18.78 eV.", "Up to 8 eV, the mean ε₂ of the transitions between bands has a local peak of 14 at 4.1 eV. For light polarised across c, the ε₂ of the transitions between bands is already over 1 at 0.3 eV, the lowest energy that is looked at, so no onset is given. A clear window, in which it stays under 1 just above the plasmon, is looked for only where the plasmon lies under 5 eV.", "At 633 nm, depending on the polarisation, it reflects 58% across c and 63% along c, a contrast of 5 points.", "The absorption of a small sphere of it in water has no strong, clear peak between 0.5 and 5 eV, but rises to 52 μm² per μm³ by 5 eV. The sphere's plasmon needs ε₁ near −3.5 and a small ε₂.", "From 0.3 eV, the lowest energy that is looked at, to 0.54 eV, ε₁ is negative for one polarisation and positive for another, and that is the widest of several such stretches. But to count as hyperbolic it has to be larger in size than ε₂ in both, and no such range is 0.05 eV wide. Within that stretch it comes nearest at 0.36 eV, where ε is −169 + 151i across c and 36 + 146i along c."]}, "run_times": {"this_property": ["r²SCAN single point with independent-particle optics (8 atoms, 1,728 k-points, 432-point k-mesh for the optics, 168 bands, k·p interpolation between the k-points, spin-polarised): 1.9 min on 16 vCPUs (Intel Xeon)."]}}